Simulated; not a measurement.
{"formula": "AlSb", "space_group": "F-43m", "property": "a first look at the mean thermal expansion and, from orthorhombic up, each axis's", "method": {"name": "quasi-harmonic phonons in a learned potential, starting from the crystal as relaxed in r²SCAN+rVV10", "program": "the learned potential PET-OMat", "settings": {"potential": "PET-OMat"}, "run_in": "PET-OMat", "by_quantity": ["bulk modulus: PET-OMat, Reuss's bound at 300 K, on a structure that the potential relaxed and DFT didn't", "Grüneisen parameter, linear thermal expansion: PET-OMat, quasi-harmonic to first order, on a structure that the potential relaxed and DFT didn't, at 300 K", "heat capacity: PET-OMat, quasi-harmonic to first order, at constant pressure, on a structure that the potential relaxed and DFT didn't, at 300 K", "mean linear thermal expansion: PET-OMat, quasi-harmonic to first order, on a structure that the potential relaxed and DFT didn't"], "in_general": "The potential, not DFT, relaxes the crystal, whose phonons are calculated with it pulled and pushed. Grüneisen's relation gives the expansion, at the volume of 0 K. A potential's phonons can change erratically with strain. Which axis expands most is often wrong. The potential gives the forces and stresses. Our own scripts relax the crystal and take its compliance and force constants by finite differences, phonopy interpolates those, and the scripts sum over the modes.", "caveats": ["This first-order formula was chosen here over the full quasi-harmonic one because it matched measured expansions better, and this crystal may have been among those compared."]}, "notes": ["Thermal expansion, quasi-harmonic to first order, in the learned potential PET-OMat, which learned PBE. The potential itself relaxed the crystal, to 30.22 Å³ per atom, and every value here is for that structure, which DFT didn't relax. The phonons are on a dense mesh, with the crystal pulled and pushed a little. It leaves out electrons, spins, defects, melting and other changes of phase, and any anharmonicity beyond the modes' shift with strain."], "values": {"mean_linear_thermal_expansion_at_300_K_by_a_learned_potential_in_10⁻⁶/K": 5.2, "mean_linear_thermal_expansion_from_300_to_1000_K_by_a_learned_potential_in_10⁻⁶/K": 5.9, "mean_Grüneisen_parameter_at_300_K_by_a_learned_potential": 0.6, "thermal_pressure_coefficient_at_300_K_by_a_learned_potential_in_MPa/K": 0.75, "Reuss_bulk_modulus_at_300_K_by_a_learned_potential_in_GPa": "47.7 (and 48.9 at 0 K without vibrations)", "heat_capacity_at_constant_pressure_at_300_K_by_a_learned_potential_in_J/(K·mol_of_atoms)": 23.0, "thermal_expansion_along_a_at_300_K_by_a_learned_potential_in_10⁻⁶/K": 5.2, "thermal_expansion_along_b_at_300_K_by_a_learned_potential_in_10⁻⁶/K": 5.2, "thermal_expansion_along_c_at_300_K_by_a_learned_potential_in_10⁻⁶/K": 5.2}, "structure": {"cell": {"a": 6.159}, "sites": [["Al", "4a", 0, 0, 0], ["Sb", "4c", 0.25, 0.25, 0.25]], "relaxed_in": "r²SCAN+rVV10", "starting_structure": "a measured one from the Crystallography Open Database"}, "notes_on_the_results": {"notes": ["At 300 K the mean linear coefficient is 5.2 × 10⁻⁶/K. The mean coefficient is 1.2 at 100 K, 4.2 at 200 K, 5.6 at 400 K, 5.8 at 500 K, 6.0 at 700 K, 6.1 at 1000 K and 6.2 at 1300 K, and averages 5.9 from 300 to 1000 K. The modes and the stiffness are kept as at 0 K, so a real crystal's coefficient usually rises further when hot.", "At 300 K the coefficient is the mean Grüneisen parameter, 0.60, times the heat capacity, 1.25 J/(K cm³), over three times the bulk modulus, 48.1 GPa by Reuss's bound, all at the volume that zero-point motion gives at 0 K. The first two multiply to the thermal pressure coefficient, by which the pressure rises at fixed volume: 0.75 MPa/K.", "The lower half of the modes, at 86 cm⁻¹ on average and with 87% of their kinetic energy on Sb, have a Grüneisen parameter of −0.09, and add −0.4 × 10⁻⁶/K to the mean coefficient. For the upper half (292 cm⁻¹, 87% on Al) those are 1.40 and 5.6.", "Modes with a negative Grüneisen parameter, which stiffen as the crystal swells, take 2.1 × 10⁻⁶/K from the mean coefficient, which is 29% of what the rest adds. They lie at 64 cm⁻¹ on average, with 83% of their kinetic energy on Sb.", "Zero-point motion changes the static crystal's volume by +0.43%, and warming to 300 K by a further +0.23%. That takes the bulk modulus from the static crystal's 48.9 GPa to 47.7. The heat capacity at 300 K is 22.9 J/(K·mol of atoms) at constant volume, and 23.0 at constant pressure."]}, "run_times": {"this_calculation": ["The learned potential PET-OMat, relaxation (2 atoms): 9 s on 4 vCPUs (AMD EPYC).", "The learned potential PET-OMat, relaxation, and quasi-harmonic phonons in supercells (2-atom unit cell): 29 s on 4 vCPUs (AMD EPYC).", "Together these used 2.5 vCPU-minutes."]}}